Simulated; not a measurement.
{"title": "Selective deposition: a molecule's loss from a full layer of SiMe₃(NMe₂) [(dimethylamino)trimethylsilane] on amorphous Si₂N₂O with 1.7 NH₂, 3.4 OH and 3.4 NH per nm², by heat", "notation": "A star marks what is bound to the surface. Where an atom or a bond is called the face's, it may be the layer's.", "scope": "Only a few sorts of loss were searched, and “the by-product” is whatever leaves the layer. The molecule's going back as it came isn't among them. A step that takes a proton of the face's was tried only for a molecule with one nearby. No other isomer of what leaves was searched.", "series": [{"series": "Selective deposition: a molecule's loss from a layer of SiMe₃(NMe₂) [(dimethylamino)trimethylsilane] on each surface, by heat", "what_changes": "the surface"}, {"series": "Selective deposition: a molecule's loss from a layer of each inhibitor on amorphous Si₂N₂O with 1.7 NH₂, 3.4 OH and 3.4 NH per nm², by heat", "what_changes": "the inhibitor"}], "method": {"slab": "The slab was cut from a glass that learned NEP potentials quenched from the melt, and that r²SCAN+rVV10 relaxed to zero stress. Its lower part is held, and the cut bonds there are capped with H. The learned PET-MAD-S 1.6 annealed both the glass and the slab's top, and r²SCAN+rVV10 then chose among several forms. It carries a layer of SiC₃H₉ from SiMe₃(NMe₂), held by Si–O bonds, in place of some of the face's H (SiMe₃(NMe₂) + H* → SiC₃H₉* + C₂H₇N), with 3 in the cell, or 2.5 per nm². Learned potentials proposed that packing, and it's full by our own criterion. For each sort of loss up to three molecules were tried, from the half that the potential finds better held (or the nearest pairs, for a disulfide), and the easiest is given. A weaker one may go sooner, and the last ones later. For this record DFT relaxed all but the 43 held atoms of the slab's 151 (Si₃₈C₉H₄₈N₃₈O₁₈), in a periodic cell of 10.92 by 10.79 Å at 90° (1.18 nm²) that is 30 Å high.", "dft": "Plane-wave PAW DFT in our DFT code, with a cutoff of 540 eV (around which the plane waves fade out), the Γ point alone, Gaussian smearing of 0.01 eV and a dipole correction. Each gas is one molecule in a box, at the same cutoff. Structures were converged on r²SCAN+rVV10's own forces, to 0.03 eV/Å unless a doubt says otherwise, by our optimiser, in which a learned potential only chooses the next point. Each energy is then a single point with a search for lower electronic states, magnetic ones included. The values in HSE06-D3(BJ), optB88-vdW, rev-vdW-DF2 and ωB97M-V are such single points on r²SCAN+rVV10's structures, and not those methods' own minima or saddles. VASP 6.6.1 repeated r²SCAN+rVV10's single points, with its own PAW datasets and a cutoff of 600 eV.", "search_for_reactions": "The sorts of reaction were chosen by rule, from the molecule's groups and the face's sites. Each was searched with the potential PET-MAD (PET-MAD-S 1.6, learned from r²SCAN without spin), with D3(BJ) added, from many conformers at a few sites of each kind, by climbing from half-made bonds and by driving them. DFT followed the likeliest paths of the likeliest sorts, going by their tops and by how firmly their products are held. A product is its own path's, where one was joined, and a lower one may lie at another site. No barrier was searched for between the layer and a path's own start. A lower path, or another reaction altogether, may exist.", "states": "All of these are r²SCAN+rVV10's, unless a key names another method. An atom's number is its place in the cell, and a bonded neighbour is any atom within about 1.3 times the sum of the covalent radii, which at a saddle can be a mere contact. A slab's gap and edges are those of the whole thin slab at its k-points, surface states and underside included, so they aren't the material's own. The dipole is the whole cell's, and is positive where its positive end is on top. Positions are those of the molecule and the atoms that hold it, with the vacuum along +z."}, "known_errors": ["This method's transition states missed our check against measurements: r²SCAN+rVV10 put 18 of 19, mostly of small molecules on silicon and metals, lower against the gas than experiments do, and was off by 0.38 eV on average (76% of their mean size, or 3.7 decades in a rate at 250 °C), and rev-vdW-DF2 by 0.30 eV (59%). A second check judged r²SCAN+rVV10's mean errors by pass marks that we fixed beforehand. Its measurements are mostly of small molecules, and its desorptions mostly of weakly bound ones, near 200 K. The 55 free-energy barriers to desorption from metals were 22% off, mostly too high, which passes, but is no better than guessing one value for all (rev-vdW-DF2 was 30% off, mostly too low, and misses). Without Au and Ag r²SCAN+rVV10's error is 32%, which would miss. The 31 on bare oxides and graphite were 18% off, which passes (rev-vdW-DF2 was 29% off, and misses). The 20 prefactors of desorption were 1.5 decades off, mostly too high, which only just passes, but is no better than guessing one value for all. The 16 free-energy barriers to a first reaction on metals were 26% off, mostly too low, which misses (rev-vdW-DF2 was 26% off, mostly too low, and misses). The 14 free-energy barriers to a layer's decomposition on metals were 51% off, mostly too high, which misses, and is no better than guessing one value for all (rev-vdW-DF2 was 50% off, and misses). The worst was four times too high, in a perfect layer that left its fragments no free site, and 3 more layers gave no value. The 10 chances that a precursor reacts at a collision were 4.2 decades off, too high in 8, which misses, and is no better than guessing one value for all (rev-vdW-DF2 was 4.0 decades off, too high in 8, and misses). About half of those references are our estimates from the dose that saturates a face, whereas the calculation is for its best site. The 12 chances that H₂ or CH₄ reacts at a collision with a metal were 1.6 decades off, too high in 12, which passes (rev-vdW-DF2 was 1.0 decades off, too high in 10, and passes). The 43 full layers' densities were 27% off, which misses. On metals the outcome was right for 42 of 43 molecules that react on heating, and 18 of 27 that leave whole, which misses. Another 5 of its slowest cases hadn't ended. No rate was checked for a precursor of Mo, Ru or Hf, on a native oxide, or for any precursor on a layer.", "Outside the rates, energies are electronic ones, extrapolated to no smearing, with no zero-point, thermal or entropy terms and no spin–orbit coupling. They hold for this slab and coverage, and the slab's size wasn't varied for this case.", "The layer is one small, perfect patch, and its neighbours' rearranging adds noise to every energy. A molecule beside a gap, a step or an earlier loss may go much sooner. One that has made further bonds to the face or to its neighbours, which this layer leaves out, may go much later.", "These are calculated steps on ideal slabs, and no forecast of whether or where a film grows, even where the methods agree. A rule that we built on such steps called 22 of 50 published cases of selective deposition rightly (44%), where always saying “no selectivity” gets 25.", "The Si₂N₂O slab isn't in its lowest form. The values here count from the slab as it was prepared, unless they say otherwise."], "doubts": ["This is one patch of 1.2 nm² of one glass, whose sites differ from each other and from other patches'. Its top has tetrahedra that share an edge, which may be unusually reactive.", "Some of these results are doubtful; see the notes after them."], "reactions": [{"sort": "leaving with a proton of the face's", "equation": "C₃H₉OSi* + H* → C₃H₁₀OSi", "outcome": "DFT joined no sound path from the reactants to the product. Nor did it find a saddle near the proposed top.", "doubts": ["Some of these results are doubtful; see the notes after them."], "values": [{"quantity": "energy of the constrained top, from the surface before it", "eV": {"r²SCAN+rVV10": 3.7, "HSE06-D3(BJ)": 3.75, "optB88-vdW": 3.47, "rev-vdW-DF2": 3.35, "ωB97M-V": 3.72, "r²SCAN+rVV10 in VASP": 3.73}, "agreement": "The slab's 5 methods with dispersion agree on the sign, and span 0.40 eV, or 11% of r²SCAN+rVV10's value."}, {"quantity": "reaction energy with the by-product in the gas, from the surface before it", "eV": {"r²SCAN+rVV10": 3.98, "HSE06-D3(BJ)": 4.03, "optB88-vdW": 3.94, "rev-vdW-DF2": 3.64, "ωB97M-V": 4.1, "r²SCAN+rVV10 in VASP": 4.01}, "agreement": "The slab's 5 methods with dispersion agree on the sign, and span 0.46 eV, or 12% of r²SCAN+rVV10's value."}], "states": [{"state": "the constrained top", "lengths_Å": {"H103–O108": 0.98, "O102–Si80": 1.81, "O102–H103": 1.73, "O108–Si80": 2.71}, "bonded_neighbours_Å": {"Si80": "O71 1.61, O68 1.78, O102 1.81, N83 1.70", "O102": "Si73 1.68, Si80 1.81", "H103": "O108 0.98", "O108": "H103 0.98, Si113 1.66"}, "bader_charges_e": {"Si80": 3.21, "O102": -1.64, "H103": 0.63, "O108": -1.48}, "gap_eV": {"r²SCAN+rVV10": 3.68, "HSE06-D3(BJ)": 4.58}, "dipole_e_Å": 0.26}, {"state": "the surface after the step", "is": "a minimum", "bonded_neighbours_Å": {"Si82": "N85 1.60, N81 1.69, O69 1.60, Si73 2.52", "N85": "Si82 1.60, Si73 1.68"}, "bader_charges_e": {"Si82": 3.13, "N85": -2.29}, "gap_eV": {"r²SCAN+rVV10": 3.81, "HSE06-D3(BJ)": 4.75}, "band_edges_from_the_vacuum_eV": {"r²SCAN+rVV10": {"highest_filled": -5.34, "lowest_empty": -1.53}, "HSE06-D3(BJ)": {"highest_filled": -5.98, "lowest_empty": -1.24}}, "dipole_e_Å": 0.04}], "positions_Å": {"the constrained top": "O68 0.25 1.68 14.51; O71 -0.36 -0.59 14.10; Si73 1.26 -2.84 14.79; Si80 0.71 0.06 15.10; Si82 2.16 5.13 15.48; N83 2.30 0.47 15.54; N85 2.07 -3.97 15.78; H99 2.45 7.13 16.69; O102 0.82 -1.59 15.83; H103 0.66 -0.92 17.41; O108 0.51 -0.04 17.80; O109 2.73 4.35 16.77; Si113 0.55 0.09 19.46; Si139 3.14 4.57 18.35; C140 1.71 5.42 19.21; H141 0.78 4.87 19.08; H142 1.90 5.51 20.29; H143 1.56 6.43 18.82; C144 3.48 2.88 19.05; H145 2.96 2.13 18.45; H146 3.15 2.77 20.09; H147 4.55 2.66 18.99; C148 4.65 5.65 18.42; H149 4.97 5.82 19.45; H150 4.49 6.63 17.96; H151 5.48 5.15 17.89", "the surface after the step": "O68 0.03 2.18 14.29; O71 -0.34 -0.26 14.34; Si73 1.31 -3.04 14.85; Si80 0.34 0.89 15.25; N83 2.03 0.60 15.48; O102 0.34 -2.23 15.89; H103 -0.32 -1.67 15.46; O108 -0.36 1.10 16.68; Si113 0.15 1.65 18.17"}, "notes_on_the_results": {"doubts": ["Its top is no saddle, but a structure on the way that stands in for one, so it's rough."]}}], "rates": {"about": "Rates are by transition-state theory, from each named method's energies on r²SCAN+rVV10's structures, with a value for each temperature. The spread is the range of the methods' logarithms. rev-vdW-DF2 and optB88-vdW are close kin, so their agreement shows little. Gases are ideal, with their translation, rigid rotation, symmetry number and spin. Calculated vibrations are r²SCAN+rVV10's harmonic ones, of the whole molecule and of the surface's light atoms that it engages. A small imaginary one counts as real, and any under 50 cm⁻¹ is raised to that. Estimated vibrations come from a rule of ours, which turns a gas's rigid motions into soft vibrations and is fitted to calculated ones, so their prefactors are only typical ones. On 919 calculated states, most of them outside that fit, it misses the free energy's thermal part by 12% on average (about 13-fold in a rate at 280 °C), and by far more with bulky ligands, so it's shifted to match a like calculated state where there is one. Every site is taken to cover 0.2 nm², to match the calculated one, to ignore its neighbours and to trap each molecule that strikes it while it's empty. Desorption follows from that by detailed balance. “At once” marks a constant over kT/h, about 10¹³ s⁻¹, where this theory fails and no spread is given. A reaction's rate is how fast an unreacted site is converted for good, if that were its only reaction. A layer's group that leaves as a molecule counts as lost only once it's in the gas. Tunnelling, other conformers and a weakly bound molecule's free gliding are left out, so the spread isn't the whole error. These are single steps on an ideal face, and not rates of growth.", "celsius": [150, 250, 350, 450], "reactions": [{"equation": "C₃H₉OSi* + H* → C₃H₁₀OSi", "note": "A constrained structure stands in for its transition state, so its rate is rough.", "vibrations": "calculated and estimated", "over_its_transition_state": {"log10_prefactor_per_second_at_250_C": 13.5, "arrhenius_activation_energy_eV_at_250_C": {"r²SCAN+rVV10": 3.74, "rev-vdW-DF2": 3.4, "optB88-vdW": 3.52, "HSE06-D3(BJ)": 3.79, "ωB97M-V": 3.76}, "log10_rate_constant_per_second": {"r²SCAN+rVV10": [-31.1, -22.6, -16.8, -12.6], "rev-vdW-DF2": [-27.0, -19.3, -14.0, -10.2], "optB88-vdW": [-28.4, -20.4, -15.0, -11.0], "HSE06-D3(BJ)": [-31.7, -23.1, -17.2, -12.9], "ωB97M-V": [-31.3, -22.8, -16.9, -12.7], "spread": [4.7, 3.8, 3.2, 2.7]}}, "log10_rate_per_site_per_second": {"r²SCAN+rVV10": [-31.1, -22.6, -16.8, -12.6], "rev-vdW-DF2": [-27.0, -19.3, -14.0, -10.2], "optB88-vdW": [-28.4, -20.4, -15.0, -11.0], "HSE06-D3(BJ)": [-31.7, -23.1, -17.2, -12.9], "ωB97M-V": [-31.3, -22.8, -16.9, -12.7], "spread": [4.7, 3.8, 3.2, 2.7]}}]}, "notes_on_the_results": {"doubts": ["The layer is crowded, in that its weakest molecule gains 0.5 eV less than a lone one in r²SCAN+rVV10. Any one molecule's loss can relieve that, so a fast loss may only thin the layer."]}, "run_times": ["r²SCAN+rVV10 relaxation in our DFT code, with the learned potential PET-MAD choosing the steps, 2 runs (136 to 151 atoms): 66 to 78 s each on 16 vCPUs (AMD EPYC).", "r²SCAN+rVV10 single point in our DFT code, with a search for lower electronic states, 4 runs (136 to 151 atoms): 60 to 136 s each on 16 vCPUs (AMD EPYC, Intel Xeon).", "search for the step's paths with the learned potential PET-MAD and D3(BJ) (151 atoms): 4,087 s on 32 vCPUs (AMD EPYC).", "r²SCAN+rVV10 search for saddles and their ends in our DFT code, with the learned potential PET-MAD choosing the steps (151 atoms): 5,912 s on 16 vCPUs (AMD EPYC).", "search for the lowest product with the learned potential PET-MAD and D3(BJ) (151 atoms): 533 s on 32 vCPUs (AMD EPYC).", "r²SCAN+rVV10 relaxation of a molecule in our DFT code, with the learned potential PET-MAD choosing the steps (15 atoms): 159 s on 8 vCPUs (Intel Xeon).", "r²SCAN+rVV10 single point of a molecule in our DFT code, with a search for lower electronic states (15 atoms): 162 s on 8 vCPUs (Intel Xeon).", "r²SCAN+rVV10 search near a path's top in our DFT code, with the learned potential PET-MAD choosing the steps (151 atoms): 355 s on 16 vCPUs (Intel Xeon).", "rev-vdW-DF2 single point in our DFT code, with a search for lower electronic states, 3 runs (136 to 151 atoms): 43 to 94 s each on 16 vCPUs (AMD EPYC, Intel Xeon).", "optB88-vdW single point in our DFT code, with a search for lower electronic states, 3 runs (136 to 151 atoms): 43 to 86 s each on 16 vCPUs (AMD EPYC, Intel Xeon).", "HSE06-D3(BJ) single point in our DFT code, with a search for lower electronic states, 3 runs (136 to 151 atoms): 169 to 306 s each on 16 vCPUs (AMD EPYC).", "ωB97M-V single point in our DFT code, with a search for lower electronic states, 3 runs (136 to 151 atoms): 627 to 1,207 s each on 16 vCPUs (AMD EPYC, Intel Xeon).", "rev-vdW-DF2 single point of a molecule in our DFT code, with a search for lower electronic states (15 atoms): 141 s on 8 vCPUs (Intel Xeon).", "optB88-vdW single point of a molecule in our DFT code, with a search for lower electronic states (15 atoms): 149 s on 8 vCPUs (Intel Xeon).", "HSE06-D3(BJ) single point of a molecule in our DFT code, with a search for lower electronic states (15 atoms): 190 s on 8 vCPUs (Intel Xeon).", "ωB97M-V single point of a molecule in our DFT code, with a search for lower electronic states (15 atoms): 459 s on 8 vCPUs (Intel Xeon).", "r²SCAN+rVV10 force constants by finite differences in our DFT code, 3 runs (136 to 151 atoms): 238 to 846 s each on 16 vCPUs (AMD EPYC).", "r²SCAN+rVV10 force constants by finite differences in our DFT code (15 atoms): 1,434 s on 8 vCPUs (Intel Xeon)."]}